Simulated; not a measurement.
{"formula": "C31H41ClCuN5O", "space_group": "P1", "property": "relaxed structure and formation energy", "method": {"name": "r²SCAN+rVV10", "program": "dft", "known_error": "On molecular and organic crystals with hydrogen in our tests, none with a Hubbard U, it put 14 formation energies 0.1 eV per atom below their measured enthalpies, and made volumes 5% too small, on average. Its competing phases and elements may have used any of our builds. Put on one zero, their energies agreed within 0.13 meV per atom in nine of ten, but about one magnetic run in fifty ended in another state."}, "notes": ["The hull is built from a list of measured and predicted phases of these elements, in the same method. Most of those were relaxed by a learned potential and then loosely by DFT, which in a few left the potential's cell as it was.", "In our tests the cohesive energies of 22 transition metals missed by 0.4 eV per atom on average, and a compound carries its elements' errors in proportion.", "The formation energy leaves out zero-point energy, which matters with so much hydrogen, and in our tests those of compounds rich in N–H bonds lay 0.06 to 0.19 eV per atom below their measured enthalpies.", "The cohesive energy is relative to free atoms, and not to free molecules.", "An organic compound can lie far above the hull and still keep, since its bonds change only over high barriers.", "The groups are judged by their atoms' distances, and leave out bonds to metals.", "A label such as N1 counts that element's sites, in the structure's order.", "The formation energy is relative to N₂ molecules, H₂ molecules, fcc Cu, graphite, O₂ molecules and Cl₂ molecules.", "Our list of phases has no other structure of this formula, so none was compared.", "r²SCAN binds monovalent Cu in halides too weakly against divalent Cu and the metal, by 0.3 to 0.5 eV for each Cu atom in our tests against measurement. So it makes the real CuCl, CuBr and CuI unstable, and halides with less Cu too stable.", "r²SCAN+rVV10 puts Cu's and Ag's filled d levels too high, so such a compound's gap is typically 0.6 to 1.1 eV too narrow, and can close."], "structure": {"cell": {"a": 8.33, "b": 9.485, "c": 9.746, "alpha": 103.15, "beta": 106.69, "gamma": 93.26}, "sites": [["N", "1a", 0, 0, 0], ["N", "1a", 0.0034, 0.1053, 0.7563], ["N", "1a", 0.3199, 0.2148, 0.9517], ["N", "1a", 0.4386, 0.1232, 0.6206], ["N", "1a", 0.9827, 0.6514, 0.5389], ["H", "1a", 0.0086, 0.9562, 0.4489], ["H", "1a", 0.0246, 0.2992, 0.6819], ["H", "1a", 0.0884, 0.8633, 0.1329], ["H", "1a", 0.0813, 0.6881, 0.635], ["H", "1a", 0.1201, 0.5172, 0.1389], ["H", "1a", 0.1279, 0.9075, 0.6113], ["H", "1a", 0.1556, 0.2405, 0.2162], ["H", "1a", 0.1537, 0.1664, 0.6364], ["H", "1a", 0.1793, 0.5455, 0.4162], ["H", "1a", 0.2155, 0.786, 0.3435], ["H", "1a", 0.2603, 0.2886, 0.4097], ["H", "1a", 0.2474, 0.5021, 0.8044], ["H", "1a", 0.3294, 0.3782, 0.2924], ["H", "1a", 0.3548, 0.8161, 0.1511], ["H", "1a", 0.3705, 0.6691, 0.3346], ["H", "1a", 0.389, 0.789, 0.5976], ["H", "1a", 0.3941, 0.9797, 0.292], ["H", "1a", 0.4582, 0.5307, 0.5469], ["H", "1a", 0.4966, 0.6197, 0.0202], ["H", "1a", 0.5086, 0.2121, 0.1418], ["H", "1a", 0.5139, 0.6225, 0.7374], ["H", "1a", 0.5187, 0.433, 0.6836], ["H", "1a", 0.5525, 0.8614, 0.291], ["H", "1a", 0.5755, 0.8241, 0.553], ["H", "1a", 0.5652, 0.9234, 0.0562], ["H", "1a", 0.632, 0.4707, 0.195], ["H", "1a", 0.5955, 0.2812, 0.5277], ["H", "1a", 0.6035, 0.0854, 0.8969], ["H", "1a", 0.6876, 0.1056, 0.3464], ["H", "1a", 0.7488, 0.6762, 0.6477], ["H", "1a", 0.7826, 0.1963, 0.7854], ["H", "1a", 0.8157, 0.8147, 0.184], ["H", "1a", 0.8094, 0.6409, 0.903], ["H", "1a", 0.7957, 0.0335, 0.5586], ["H", "1a", 0.8341, 0.4572, 0.8346], ["H", "1a", 0.8407, 0.9155, 0.6772], ["H", "1a", 0.9242, 0.18, 0.2638], ["H", "1a", 0.9314, 0.4028, 0.1108], ["H", "1a", 0.9777, 0.6007, 0.8301], ["H", "1a", 0.9563, 0.587, 0.2071], ["H", "1a", 0.9761, 0.2663, 0.9281], ["Cu", "1a", 0.1956, 0.0243, 0.9244], ["C", "1a", 0.0008, 0.9065, 0.538], ["C", "1a", 0.0238, 0.4925, 0.1894], ["C", "1a", 0.1023, 0.4489, 0.3342], ["C", "1a", 0.1015, 0.2185, 0.7232], ["C", "1a", 0.2178, 0.3318, 0.3123], ["C", "1a", 0.2483, 0.2949, 0.8575], ["C", "1a", 0.3092, 0.4402, 0.8806], ["C", "1a", 0.3514, 0.7838, 0.3637], ["C", "1a", 0.4168, 0.8654, 0.269], ["C", "1a", 0.4409, -0.001, 0.5817], ["C", "1a", 0.449, 0.506, 1.0017], ["C", "1a", 0.4433, 0.8434, 0.5302], ["C", "1a", 0.4553, 0.2795, 0.0686], ["C", "1a", 0.5241, 0.4237, 0.0978], ["C", "1a", 0.544, 0.5361, 0.6569], ["C", "1a", 0.6881, 0.9463, 0.0433], ["C", "1a", 0.6979, 0.3165, 0.4904], ["C", "1a", 0.7086, 0.0362, 0.9535], ["C", "1a", 0.7281, 0.5667, 0.6633], ["C", "1a", 0.7506, 0.217, 0.389], ["C", "1a", 0.7763, 0.4606, 0.545], ["C", "1a", 0.8263, 0.8847, 0.1122], ["C", "1a", 0.8454, 0.5666, 0.8169], ["C", "1a", 0.8662, 0.0629, 0.9365], ["C", "1a", 0.8834, 0.259, 0.3419], ["C", "1a", 0.8988, 0.9907, 0.6295], ["C", "1a", 0.9074, 0.5023, 0.4926], ["C", "1a", 0.9015, 0.1665, 0.8496], ["C", "1a", 0.9124, 0.7518, 0.4702], ["C", "1a", 0.9637, 0.4025, 0.3924], ["C", "1a", 0.9786, 0.913, 0.086], ["O", "1a", 0.7821, 0.722, 0.3637], ["Cl", "1a", 0.2745, 0.8048, 0.8466]], "relaxed_in": "r²SCAN+rVV10", "before_relaxation": {"source": "a measured one from the Crystallography Open Database", "space_group": "P1", "cell": {"a": 8.539, "b": 9.659, "c": 9.837, "alpha": 103.2, "beta": 106.65, "gamma": 94}, "sites": [["N", "1a", 0, 0, 0], ["N", "1a", 0.0086, 0.1003, 0.7566], ["N", "1a", 0.3187, 0.2149, 0.9509], ["N", "1a", 0.439, 0.1242, 0.6187], ["N", "1a", 0.9807, 0.6525, 0.5411], ["H", "1a", 0.0152, 0.9497, 0.4623], ["H", "1a", 0.0312, 0.2824, 0.6901], ["H", "1a", 0.0648, 0.8704, 0.1294], ["H", "1a", 0.071, 0.6796, 0.6172], ["H", "1a", 0.109, 0.5193, 0.1513], ["H", "1a", 0.116, 0.9031, 0.6056], ["H", "1a", 0.1459, 0.2549, 0.2339], ["H", "1a", 0.1467, 0.1696, 0.6419], ["H", "1a", 0.1651, 0.5402, 0.4087], ["H", "1a", 0.2345, 0.7942, 0.3468], ["H", "1a", 0.2475, 0.3074, 0.4052], ["H", "1a", 0.2519, 0.4884, 0.813], ["H", "1a", 0.3026, 0.3778, 0.2908], ["H", "1a", 0.3624, 0.8204, 0.1701], ["H", "1a", 0.3657, 0.6849, 0.3369], ["H", "1a", 0.3928, 0.7971, 0.5884], ["H", "1a", 0.3998, 0.9664, 0.2974], ["H", "1a", 0.4797, 0.5347, 0.5566], ["H", "1a", 0.4822, 0.6022, 0.0166], ["H", "1a", 0.5024, 0.2273, 0.1327], ["H", "1a", 0.5249, 0.6133, 0.7277], ["H", "1a", 0.5284, 0.4443, 0.6762], ["H", "1a", 0.538, 0.8629, 0.2955], ["H", "1a", 0.5612, 0.8325, 0.5538], ["H", "1a", 0.5875, 0.9286, 0.0521], ["H", "1a", 0.6098, 0.4673, 0.1786], ["H", "1a", 0.6125, 0.2892, 0.5254], ["H", "1a", 0.6266, 0.079, 0.9028], ["H", "1a", 0.6933, 0.1261, 0.3521], ["H", "1a", 0.7514, 0.6654, 0.6528], ["H", "1a", 0.8038, 0.1819, 0.7852], ["H", "1a", 0.813, 0.8267, 0.1703], ["H", "1a", 0.8159, 0.6336, 0.8928], ["H", "1a", 0.8237, 0.0338, 0.5636], ["H", "1a", 0.8274, 0.4676, 0.8309], ["H", "1a", 0.8395, 0.9211, 0.6618], ["H", "1a", 0.9129, 0.1961, 0.2744], ["H", "1a", 0.9436, 0.4116, 0.1185], ["H", "1a", 0.9589, 0.5896, 0.8231], ["H", "1a", 0.9612, 0.5755, 0.2081], ["H", "1a", 0.9693, 0.2551, 0.9168], ["Cu", "1a", 0.199, 0.0166, 0.9187], ["C", "1a", 0.004, 0.9038, 0.5399], ["C", "1a", 0.0205, 0.4934, 0.19], ["C", "1a", 0.0956, 0.4524, 0.3349], ["C", "1a", 0.1042, 0.2133, 0.723], ["C", "1a", 0.208, 0.3378, 0.3143], ["C", "1a", 0.248, 0.2923, 0.857], ["C", "1a", 0.3053, 0.4362, 0.8796], ["C", "1a", 0.3537, 0.7877, 0.3661], ["C", "1a", 0.4191, 0.8661, 0.2743], ["C", "1a", 0.438, 0.002, 0.5803], ["C", "1a", 0.4412, 0.5038, 0.9999], ["C", "1a", 0.4444, 0.8488, 0.5325], ["C", "1a", 0.4511, 0.2812, 0.0671], ["C", "1a", 0.5162, 0.4244, 0.0956], ["C", "1a", 0.5498, 0.5371, 0.6555], ["C", "1a", 0.6925, 0.9472, 0.0394], ["C", "1a", 0.6996, 0.3198, 0.492], ["C", "1a", 0.7157, 0.0363, 0.9513], ["C", "1a", 0.7308, 0.5665, 0.6651], ["C", "1a", 0.7487, 0.2221, 0.3896], ["C", "1a", 0.7771, 0.4625, 0.5461], ["C", "1a", 0.8247, 0.8863, 0.1081], ["C", "1a", 0.8434, 0.5641, 0.8166], ["C", "1a", 0.871, 0.0618, 0.9355], ["C", "1a", 0.8783, 0.2644, 0.3419], ["C", "1a", 0.9033, 0.9885, 0.6283], ["C", "1a", 0.9045, 0.5039, 0.4929], ["C", "1a", 0.9085, 0.1626, 0.8486], ["C", "1a", 0.915, 0.7506, 0.4709], ["C", "1a", 0.9584, 0.4063, 0.392], ["C", "1a", 0.975, 0.9142, 0.084], ["O", "1a", 0.7902, 0.7205, 0.3631], ["Cl", "1a", 0.2753, 0.8, 0.848]]}}, "values": {"formation_energy_eV_per_atom": -0.115, "energy_above_hull_meV_per_atom": 144, "cohesive_energy_eV_per_atom": 4.7, "band_gap_eV": 1.83, "gap_is_direct": false, "least_direct_gap_eV": 1.85, "density_g_per_cm3": 1.4, "volume_Å3_per_atom": 8.9, "magnetic_order": "none", "covalent_groups_of_non_metals_per_formula_unit": {"C27H34N4O": 1, "C4H7N": 1}, "dimensions_of_bonding": 0, "is_polar": true, "nearest_neighbours_Å": {"N–H": 1.03, "H–C": 1.08, "N–C": 1.16, "C–O": 1.23, "C–C": 1.39, "N–Cu": 1.95, "H–Cl": 2.22}, "neighbours": {"N1 and N3": "2 C at 1.34 to 1.35 Å (118° apart) and 1 Cu at 1.95 to 1.99 Å", "N2": "3 C at 1.46 Å and 1 Cu at 2.25 Å", "N4": "1 C at 1.16 Å", "N5": "1 H at 1.03 Å and 2 C at 1.35 and 1.43 Å (C–N–C 121°)", "H1, H2, H3, H5, H6, H7, H8, H9, H10, H11, H12, H13, H14, H15, H16, H17, H18, H19, H20, H21, H22, H23, H24, H25, H26, H27, H28, H29, H30, H31, H32, H33, H34, H35, H36, H37, H38, H39, H40 and H41": "1 C at 1.08 to 1.10 Å", "H4": "1 N at 1.03 Å, facing 1 Cl at 2.22 Å (N–H···Cl 170°)", "Cu": "3 N (1 at 1.95, 1 at 1.99 and 1 at 2.25 Å, the nearest two 123° apart) and 1 Cl at 2.25 Å [CuN₃Cl, with angles of 81 to 126°]", "C1, C8 and C12": "2 H at 1.09 to 1.10 Å (107 to 110° apart) and 2 C at 1.45 to 1.54 Å (C–C–C 108 to 113°)", "C2, C5, C9, C15 and C23": "3 H at 1.09 to 1.10 Å and 1 C at 1.52 to 1.54 Å", "C3 and C19": "1 H at 1.09 Å and 3 C at 1.51 to 1.54 Å", "C4, C26 and C28": "2 H at 1.09 to 1.10 Å (107 to 108° apart), 1 N at 1.46 Å and 1 C at 1.50 to 1.53 Å (N–C–C 111 to 113°)", "C6, C24 and C27": "1 N at 1.35 to 1.43 Å and 2 C at 1.39 to 1.51 Å", "C7, C11, C14, C16, C17, C18, C20, C22 and C25": "1 H at 1.08 to 1.09 Å and 2 C at 1.39 Å (C–C–C 118 to 121°)", "C10": "1 N at 1.16 Å and 1 C at 1.45 Å (N–C–C 179°)", "C13 and C31": "1 H at 1.08 Å, 1 N at 1.34 to 1.35 Å and 1 C at 1.39 Å (N–C–C 123°)", "C21 and C30": "3 C at 1.39 to 1.51 Å", "C29": "1 O at 1.23 Å, 1 N at 1.35 Å and 1 C at 1.51 Å", "O": "1 C at 1.23 Å", "Cl": "1 H at 2.22 Å (bonded to another atom) and 1 Cu at 2.25 Å"}, "lowest_mixture_of_other_formulas": [{"formula": "CH4", "space_group": "I-43m", "share_of_atoms": 0.359, "formation_energy_eV_per_atom": -0.258, "structure_is_from": "the Materials Project"}, {"formula": "C", "share_of_atoms": 0.316}, {"formula": "NH3", "space_group": "P2_13", "share_of_atoms": 0.15, "formation_energy_eV_per_atom": -0.365, "structure_is_from": "the Materials Project"}, {"formula": "NH3·H2O", "space_group": "Pbca", "share_of_atoms": 0.087, "formation_energy_eV_per_atom": -0.675}, {"formula": "NH4Cl", "space_group": "P-43m", "share_of_atoms": 0.075, "formation_energy_eV_per_atom": -0.706, "structure_is_from": "the Materials Project"}, {"formula": "Cu", "share_of_atoms": 0.013}], "energy_above_that_mixture_meV_per_atom": 144}, "measured": ["Measured at 90 K: a = 8.539 Å, b = 9.659 Å, c = 9.837 Å, α = 103.20°, β = 106.65° and γ = 94.00° (Inorganic Chemistry, 2005; COD 4310152). The relaxed volume is 4.9% smaller. In the measured cell, the relaxed fractional coordinates put every atom but H within 0.11 Å of its measured place, and every H within 0.24 Å. A measured place of H is often rough, above all where it was found with X-rays, which hardly see H and put it too near the atom that it is bonded to."], "notes_on_the_results": {"notes": ["DFT reaches this structure both by itself and after a learned potential has taken the relaxation's first steps. No distortion of lower symmetry was looked for, except any that an order of spins or orbitals brings, so the crystal may be unstable against one.", "The strongest bonds, judged by their lengths, form separate CuC₂₇ON₄H₃₄Cl and C₄H₇N groups, and the shortest contact between those is H–H at 2.09 Å. That joins two of one kind of part, and not parts of different kinds. Between atoms other than H it is C–O at 3.27 Å.", "No moments survive from a start with parallel spins.", "The band gap is indirect, from the zone-boundary point k = (0.5, 0, 0) to the zone-boundary point k = (0, 0.5, 0). The least direct gap lies at Γ. Here k is in the reciprocal axes of the conventional cell."]}, "run_times": {"relaxation_and_ground_state": ["The learned potential PET-MAD, first guess at the structure, which DFT may not use (80 atoms): 57 s on 4 vCPUs (Intel Xeon).", "r²SCAN+rVV10 single point, 2 runs (80 atoms, 18 k-points, spin-polarised): 38 s each on 16 vCPUs (AMD EPYC).", "r²SCAN+rVV10 relaxation, 3 runs (80 atoms): from 36 s (8 k-points, 11 steps) to 91 s (18 k-points, 12 steps) on 16 vCPUs (AMD EPYC), summing to 3.1 min.", "r²SCAN+rVV10 single point with band energies, 2 runs (80 atoms, 18 k-points): 41 s (bands at 78 k-points) and 64 s (bands at 38 k-points) on 16 vCPUs (AMD EPYC).", "Together these used 1.7 vCPU-hours."]}}